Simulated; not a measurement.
{"series": "A free film of polar orthorhombic (Pca2₁) Hf0.5Zr0.5O2 with (101) faces, 8 layers of cations thick, at its crystal's own lattice, with 4 × (H2O taken up) on each face of the cell", "what_changes": "what cancels the polarisation's bound charge", "about": "These values are gathered from the members' own records, and the series may have further members that aren't given here. A pair of members is compared in the methods that have both. The methods disagree on it if two put it in opposite orders, each by more than any stated margin, and it's otherwise too close to tell if one is within that margin. Signs are counted likewise. A percentage is null where the mean size is within the margin. Agreement between methods doesn't show that they're right.", "quantities": [{"quantity": "the film's energy over the compound's usual crystal, against free H2O at 0 K, in meV per cation", "methods_and_checks": [{"for": ["nothing"], "about": "Single points, in VASP unless another code is named, on r²SCAN+rVV10 structures that the learned potential PET-MAD searched, at 0 K with static nuclei. One-shot HSE06 is HSE06's energy and levels on r²SCAN+rVV10's orbitals, without self-consistency. r²SCAN+rVV10's adsorption energies of water, with no vibrations, against 10 heats measured on oxides' powders: 39% off on average (our mark is 25%), and 10 are too large in size; the changes between them are 59% off (mark 50%), and 26 of 33 go the right way. This missed our marks. r²SCAN+rVV10's adsorption energies of water and ammonia, with no vibrations, against 6 from thermal desorption off single faces of TiO2 and MgO: 24% off on average (our mark is 25%), and 5 are too large in size; the changes between them are 40% off (mark 50%), and 6 of 6 go the right way. This met our marks. r²SCAN+rVV10's surface energies with water, against 7 measured on powders: 62% off on average (our mark is 25%), and 0 are too large in size; the changes between them are 92% off (mark 50%), and 13 of 17 go the right way. This missed our marks. A search with twice the effort, from another seed, found a lower form, by over 0.02 J/m², in 3 of 34 films with an ending or moved ions that keep their phase. The largest gain was 0.09 J/m², or 8% of their mean surface energy. The records give the forms so found, but a film with no such start may have missed as much."}, {"for": ["1 × (H⁺ taken off on the polarisation's positive face and H⁺ added on its negative one)"], "about": "Single points, in VASP unless another code is named, on r²SCAN+rVV10 structures that the learned potential PET-MAD searched, at 0 K with static nuclei. One-shot HSE06 is HSE06's energy and levels on r²SCAN+rVV10's orbitals, without self-consistency. It hasn't been checked against measurements. A search with twice the effort, from another seed, found a lower form, by over 0.02 J/m², in 3 of 34 films with an ending or moved ions that keep their phase. The largest gain was 0.09 J/m², or 8% of their mean surface energy. The records give the forms so found, but a film with no such start may have missed as much."}], "members": [{"member": "nothing", "note": "A film that we count as having left this phase is 0.30 J/m² lower in r²SCAN+rVV10. Its faces have over 11 μC/cm² of uncancelled charge. The first empty level of the film lies so near the vacuum's that it may be a state of the vacuum. Any faces with which it leaves its phase are passed over, so its faces needn't be those that it has at other thicknesses. The bare film that its change counts from is only metastable, 0.21 J/m² over one that has left the phase, in r²SCAN+rVV10. Some of its molecules are on no cation, and its levels depend on how those are turned, so they aren't compared.", "r²SCAN+rVV10": -53.8, "r²SCAN": -45.8, "PBEsol": -68.4, "LDA": -195.6, "one-shot HSE06": 0.8}, {"member": "1 × (H⁺ taken off on the polarisation's positive face and H⁺ added on its negative one)", "note": "The first empty level of the film lies so near the vacuum's that it may be a state of the vacuum. The bare film that its change counts from is only metastable, 0.21 J/m² over one that has left the phase, in r²SCAN+rVV10. Some of its molecules are on no cation, and its levels depend on how those are turned, so they aren't compared.", "r²SCAN+rVV10": -105.7, "r²SCAN": -85.1, "PBEsol": -114.2, "LDA": -258.8, "one-shot HSE06": -14.9}], "agreement": {"margin": 3.0, "all methods": {"on_each_member's_sign": {"agree": 1, "disagree": 0, "too_close_to_tell": 1}, "on_each_pair's_order": {"agree": 1, "disagree": 0}}, "r²SCAN against r²SCAN+rVV10": {"on_each_member's_sign": {"agree": 2, "disagree": 0}, "on_each_pair's_order": {"agree": 1, "disagree": 0}, "mean_difference": 14.3, "mean_absolute_difference_as_percent_of_the_mean_size": 17.9, "mean_absolute_difference_in_changes_between_members_as_percent_of_their_mean_size": 24.3}, "PBEsol against r²SCAN+rVV10": {"on_each_member's_sign": {"agree": 2, "disagree": 0}, "on_each_pair's_order": {"agree": 1, "disagree": 0}, "mean_difference": -11.6, "mean_absolute_difference_as_percent_of_the_mean_size": 14.5, "mean_absolute_difference_in_changes_between_members_as_percent_of_their_mean_size": 11.8}, "LDA against r²SCAN+rVV10": {"on_each_member's_sign": {"agree": 2, "disagree": 0}, "on_each_pair's_order": {"agree": 1, "disagree": 0}, "mean_difference": -147.0, "mean_absolute_difference_as_percent_of_the_mean_size": 184.9, "mean_absolute_difference_in_changes_between_members_as_percent_of_their_mean_size": 21.8}, "one-shot HSE06 against r²SCAN+rVV10": {"on_each_member's_sign": {"agree": 1, "disagree": 0, "too_close_to_tell": 1}, "on_each_pair's_order": {"agree": 1, "disagree": 0}, "mean_difference": 72.7, "mean_absolute_difference_as_percent_of_the_mean_size": 91.2, "mean_absolute_difference_in_changes_between_members_as_percent_of_their_mean_size": 69.7}}}, {"quantity": "the polar shift in the film's middle, as a percentage of the crystal's", "methods_and_checks": ["Single points, in VASP unless another code is named, on r²SCAN+rVV10 structures that the learned potential PET-MAD searched, at 0 K with static nuclei. One-shot HSE06 is HSE06's energy and levels on r²SCAN+rVV10's orbitals, without self-consistency. It hasn't been checked against measurements. A search with twice the effort, from another seed, found a lower form, by over 0.02 J/m², in 3 of 34 films with an ending or moved ions that keep their phase. The largest gain was 0.09 J/m², or 8% of their mean surface energy. The records give the forms so found, but a film with no such start may have missed as much. With hydrogen on the faces, the levels depend on which of several nearly tied arrangements is lowest. In 33 of our first 94 watered films with several forms, those within 0.1 eV of each other differed by over 0.5 eV in the vacuum's step, and by up to 1.9 eV, or 30% of an ionisation energy."], "members": [{"member": "nothing", "note": "A film that we count as having left this phase is 0.30 J/m² lower in r²SCAN+rVV10. Its faces have over 11 μC/cm² of uncancelled charge. The first empty level of the film lies so near the vacuum's that it may be a state of the vacuum. Any faces with which it leaves its phase are passed over, so its faces needn't be those that it has at other thicknesses. The bare film that its change counts from is only metastable, 0.21 J/m² over one that has left the phase, in r²SCAN+rVV10. Some of its molecules are on no cation, and its levels depend on how those are turned, so they aren't compared.", "r²SCAN+rVV10": 58.0}, {"member": "1 × (H⁺ taken off on the polarisation's positive face and H⁺ added on its negative one)", "note": "The first empty level of the film lies so near the vacuum's that it may be a state of the vacuum. The bare film that its change counts from is only metastable, 0.21 J/m² over one that has left the phase, in r²SCAN+rVV10. Some of its molecules are on no cation, and its levels depend on how those are turned, so they aren't compared.", "r²SCAN+rVV10": 108.0}]}]}